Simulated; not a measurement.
{"material": "amorphous Si₃N₄ on Ge", "family": "amorphous insulators on silicon, germanium and other cubic channels", "design": {"channel": "Ge", "host": "Si", "guest": null, "share": 0.3, "nitrogen": 1}, "what": "one periodic stack of amorphous Si₃N₄ and Ge(001), with two interfaces", "formula": "Ge88N108Si73", "method": "A stack is periodic, with two abrupt interfaces on Ge(001), and has no native oxide, interlayer, hydrogen or fixed charge. The insulator has just enough extra anions to take the electrons of the faces' cut bonds. The insulator was melted and quenched between the faces by the learned potential PET-MAD, with every mass set to 25 u, under restraints that keep the channel whole, its back bonds free of anions, the anions apart and the film unpolarised. Then r²SCAN relaxed it for up to about eight steps at one k-point, with the channel's inner planes held, and lined up the two sides by the potentials at their atoms. The insulator's edges are medians over 4 cells of the glass alone, which PET-MAD quenched and r²SCAN relaxed. They are from PBE0 with 1/ε∞ of exact exchange, in one snapshot of PET-MAD's zero-point and 300 K vibrations. The channel's edges are HSE06's at r²SCAN's lattice, with the valence edge raised as spin–orbit coupling raises r²SCAN's. The code is our DFT code, but for the channel's lattice and spin–orbit shift and the glass's ε∞, which are VASP's.", "check_against_measurements": {"summary": "This method failed its check, against internal photoemission from one group on 12 channels and photoemission from seven groups on silicon. Between channels, a change in the insulator's conduction edge over the channel's valence edge was 0.68 eV off (root mean square), where 0.5 was allowed and predicting no change gives 0.70. A change of insulator was 0.69 eV off for electrons, against 0.64, and 0.87 for holes, against 0.92. Without silica, both were about twice as far off as predicting no change. Against internal photoemission, the conduction edges of insulators other than silica lay 0.5 eV too low on silicon, on average, and 0.5 eV too high on germanium. Barriers for holes were 0.7 eV too high on average, and Al₂O₃'s and HfO₂'s on silicon 0.9 to 2.3 eV too high. Nine of the alloy channels weren't compared, SiGe among them. The channel's gap, which the barrier for electrons subtracts, is unchecked, as are the density, the permittivity and the bonds.", "properties": {}}, "caveats": ["The potential feels no long-range field, and it sets where the ions near the interface end up, and so the interface's dipole. Melting eight pairs again in r²SCAN moved their mean barriers by up to 0.7 eV, and the standard errors leave that out.", "A stack has a gap if r²SCAN gives it over 0.3 eV at its one k-point. The others are averaged in, and the mean is unsound if they are the majority.", "By our own rule, a cell is partly crystallised if its cations' strongest Bragg peak is over half a perfect crystal's. Glassy ones have 0.15 to 0.4 of it, and some lie between.", "The hybrid's gaps of these glasses can miss those of real films by about 2 eV either way. Silica's is 9.9 eV against a measured 8.9 (Afanas'ev and Stesmans, 2000)."], "this_stack": {"electron_barrier_ev": null, "hole_barrier_ev": null, "r2scan_gap_at_one_k_point_ev": 0.057}, "mean_of_all_stacks": {"electron_barrier_ev": null, "hole_barrier_ev": null, "percent_with_a_gap": 10.0}, "partly_crystallised": false, "strongest_bragg_peak_of_the_cations": 0.219, "mean_atom_of_the_channel_faces": {"bonds_to_insulator_anions": 1.75, "bonds_to_insulator_cations": 0.375, "bonds_along_the_face": 0.25, "share_with_under_four_bonds": 0.125}, "largest_force_left_ev_angstrom": 0.189, "quench_ps": 13.8, "structure_from_learned_potential": {"lattice_angstrom": [[11.361, 0.0, 0.0], [0.0, 11.361, 0.0], [0.0, 0.0, 33.15]], "sites_fractional": [["Ge", 0.0666, 0.0339, 0.4449], ["Ge", 0.2328, 0.2719, 0.4092], ["Ge", 0.0774, 0.5269, 0.4209], ["Ge", 0.2198, 0.7071, 0.4212], ["Ge", 0.5061, 0.0353, 0.4232], ["Ge", 0.7209, 0.2244, 0.434], ["Ge", 0.487, 0.5032, 0.4376], ["Ge", 0.7189, 0.7174, 0.43], ["Ge", 0.1114, 0.3891, 0.3663], ["Ge", 0.3777, 0.138, 0.3784], ["Ge", 0.1295, 0.8809, 0.3908], ["Ge", 0.3795, 0.6184, 0.3846], ["Ge", 0.623, 0.3789, 0.3917], ["Ge", 0.8792, 0.1117, 0.3957], ["Ge", 0.6276, 0.8792, 0.3873], ["Ge", 0.8814, 0.6158, 0.3926], ["Ge", 0.9822, 0.2372, 0.3422], ["Ge", 0.2493, 0.0004, 0.343], ["Ge", 0.9957, 0.7541, 0.3469], ["Ge", 0.2607, 0.5082, 0.3372], ["Ge", 0.5093, 0.2617, 0.3417], ["Ge", 0.7562, 0.9997, 0.3448], ["Ge", 0.503, 0.7534, 0.3442], ["Ge", 0.7516, 0.5003, 0.3461], ["Ge", 0.125, 0.125, 0.2999], ["Ge", 0.375, 0.375, 0.2999], ["Ge", 0.125, 0.625, 0.2999], ["Ge", 0.375, 0.875, 0.2999], ["Ge", 0.625, 0.125, 0.2999], ["Ge", 0.875, 0.375, 0.2999], ["Ge", 0.625, 0.625, 0.2999], ["Ge", 0.875, 0.875, 0.2999], ["Ge", 0.0, 0.0, 0.257], ["Ge", 0.25, 0.25, 0.257], ["Ge", 0.0, 0.5, 0.257], ["Ge", 0.25, 0.75, 0.257], ["Ge", 0.5, 0.0, 0.257], ["Ge", 0.75, 0.25, 0.257], ["Ge", 0.5, 0.5, 0.257], ["Ge", 0.75, 0.75, 0.257], ["Ge", 0.125, 0.375, 0.2142], ["Ge", 0.375, 0.125, 0.2142], ["Ge", 0.125, 0.875, 0.2142], ["Ge", 0.375, 0.625, 0.2142], ["Ge", 0.625, 0.375, 0.2142], ["Ge", 0.875, 0.125, 0.2142], ["Ge", 0.625, 0.875, 0.2142], ["Ge", 0.875, 0.625, 0.2142], ["Ge", 0.0, 0.25, 0.1714], ["Ge", 0.25, 0.0, 0.1714], ["Ge", 0.0, 0.75, 0.1714], ["Ge", 0.25, 0.5, 0.1714], ["Ge", 0.5, 0.25, 0.1714], ["Ge", 0.75, 0.0, 0.1714], ["Ge", 0.5, 0.75, 0.1714], ["Ge", 0.75, 0.5, 0.1714], ["Ge", 0.125, 0.125, 0.1285], ["Ge", 0.375, 0.375, 0.1285], ["Ge", 0.125, 0.625, 0.1285], ["Ge", 0.375, 0.875, 0.1285], ["Ge", 0.625, 0.125, 0.1285], ["Ge", 0.875, 0.375, 0.1285], ["Ge", 0.625, 0.625, 0.1285], ["Ge", 0.875, 0.875, 0.1285], ["Ge", 0.0022, 0.0032, 0.0815], ["Ge", 0.2461, 0.2559, 0.0846], ["Ge", 0.0017, 0.5027, 0.0821], ["Ge", 0.2417, 0.7548, 0.0866], ["Ge", 0.5077, 0.9925, 0.0849], ["Ge", 0.7577, 0.2474, 0.0867], ["Ge", 0.5, 0.5008, 0.0857], ["Ge", 0.7514, 0.7527, 0.0835], ["Ge", 0.123, 0.3724, 0.0357], ["Ge", 0.3954, 0.1403, 0.0483], ["Ge", 0.1357, 0.8819, 0.0378], ["Ge", 0.3771, 0.6371, 0.0471], ["Ge", 0.644, 0.3889, 0.0469], ["Ge", 0.8555, 0.1087, 0.0381], ["Ge", 0.628, 0.8714, 0.0372], ["Ge", 0.8859, 0.6465, 0.0387], ["Ge", 0.9483, 0.2719, 0.9977], ["Ge", 0.2879, 0.9397, 0.9835], ["Ge", 0.0302, 0.7511, 0.9882], ["Ge", 0.2477, 0.5301, 0.0012], ["Ge", 0.5481, 0.2412, 0.007], ["Ge", 0.7205, 0.9856, 0.9797], ["Ge", 0.4609, 0.7785, 0.9993], ["Ge", 0.7553, 0.5164, 0.0021], ["N", 0.4151, 0.6329, 0.8778], ["Si", 0.4494, 0.9014, 0.847], ["Si", 0.1843, 0.3672, 0.7771], ["N", 0.1907, 0.6071, 0.6102], ["N", 0.9442, 0.0898, 0.6871], ["N", 0.7205, 0.2319, 0.7114], ["Si", 0.2638, 0.1547, 0.6241], ["N", 0.9315, 0.1957, 0.546], ["Si", 0.793, 0.1027, 0.7008], ["Si", 0.4497, 0.9376, 0.6353], ["Si", 0.4975, 0.4295, 0.5318], ["N", 0.8312, 0.1941, 0.8739], ["N", 0.131, 0.1917, 0.6383], ["Si", 0.1703, 0.2326, 0.8388], ["N", 0.6488, 0.6357, 0.6878], ["N", 0.1986, 0.7305, 0.7373], ["N", 0.6836, 0.8559, 0.5861], ["N", 0.3344, 0.8574, 0.6125], ["N", 0.5971, 0.6174, 0.4496], ["N", 0.4902, 0.9249, 0.7949], ["Si", 0.4256, 0.5782, 0.9265], ["N", 0.0714, 0.0231, 0.7536], ["N", 0.4262, 0.9416, 0.4545], ["N", 0.3004, 0.857, 0.8598], ["Si", 0.5802, 0.7651, 0.6995], ["N", 0.0706, 0.2635, 0.8744], ["Si", 0.5744, 0.0962, 0.9312], ["N", 0.5372, 0.2882, 0.5294], ["Si", 0.7389, 0.3126, 0.8834], ["N", 0.11, 0.816, 0.6514], ["N", 0.5065, 0.7717, 0.509], ["Si", 0.887, 0.0484, 0.5635], ["N", 0.3778, 0.5556, 0.7369], ["N", 0.4209, 0.2828, 0.8771], ["Si", 0.0524, 0.8957, 0.5281], ["N", 0.0568, 0.849, 0.8553], ["Si", 0.3645, 0.4263, 0.7084], ["N", 0.3761, 0.2577, 0.6136], ["N", 0.2985, 0.677, 0.669], ["N", 0.1891, 0.4009, 0.4502], ["Si", 0.3327, 0.6954, 0.7178], ["N", 0.5034, 0.67, 0.9597], ["N", 0.9022, 0.9204, 0.5327], ["N", 0.3781, 0.0684, 0.6515], ["Si", 0.9267, 0.7577, 0.763], ["N", 0.4842, 0.4459, 0.8074], ["N", 0.448, 0.7867, 0.7248], ["Si", 0.9977, 0.1374, 0.6422], ["N", 0.6352, 0.955, 0.9299], ["Si", 0.9035, 0.8217, 0.8447], ["Si", 0.1594, 0.6653, 0.5107], ["N", 0.031, 0.7054, 0.7936], ["Si", 0.6831, 0.843, 0.8987], ["Si", 0.4105, 0.3295, 0.8286], ["Si", 0.9908, 0.5154, 0.7297], ["Si", 0.648, 0.4549, 0.8073], ["N", 0.2579, 0.7146, 0.474], ["N", 0.9582, 0.3427, 0.476], ["N", 0.8652, 0.4107, 0.9817], ["N", 0.5455, 0.4821, 0.9226], ["Si", 0.1546, 0.6424, 0.7787], ["Si", 0.1563, 0.9628, 0.8681], ["N", 0.6949, 0.4767, 0.7579], ["N", 0.1217, 0.1824, 0.4366], ["N", 0.065, 0.4552, 0.9255], ["Si", 0.7768, 0.7315, 0.5954], ["Si", 0.737, 0.1491, 0.6234], ["Si", 0.5345, 0.0677, 0.8078], ["N", 0.6103, 0.2213, 0.6348], ["N", 0.7099, 0.6848, 0.9144], ["N", 0.8717, 0.9843, 0.9656], ["N", 0.1684, 0.6548, 0.8894], ["N", 0.9758, 0.8262, 0.7187], ["Si", 0.4808, 0.1529, 0.6233], ["Si", 0.7209, 0.6195, 0.7362], ["N", 0.5768, 0.1584, 0.4493], ["Si", 0.2378, 0.7518, 0.6302], ["Si", 0.4234, 0.2595, 0.7483], ["N", 0.1991, 0.2672, 0.5108], ["Si", 0.2607, 0.4169, 0.4971], ["N", 0.5838, 0.0256, 0.5188], ["N", 0.8905, 0.1221, 0.7987], ["N", 0.8132, 0.4472, 0.8985], ["N", 0.8116, 0.9926, 0.7348], ["Si", 0.9668, 0.9771, 0.7219], ["Si", 0.1131, 0.3094, 0.9219], ["N", 0.6843, 0.0764, 0.8067], ["Si", 0.4007, 0.4059, 0.6213], ["N", 0.3235, 0.0916, 0.0014], ["N", 0.0032, 0.7967, 0.9347], ["N", 0.2935, 0.33, 0.7421], ["N", 0.111, 0.0229, 0.5028], ["N", 0.7388, 0.0365, 0.6566], ["Si", 0.92, 0.4127, 0.934], ["Si", 0.3406, 0.1871, 0.9612], ["N", 0.5201, 0.0229, 0.5986], ["N", 0.4472, 0.2964, 0.9671], ["Si", 0.7834, 0.373, 0.7206], ["N", 0.2732, 0.6262, 0.8111], ["N", 0.0298, 0.7547, 0.5049], ["Si", 0.0089, 0.8772, 0.6176], ["N", 0.706, 0.3269, 0.8304], ["N", 0.1359, 0.6334, 0.9773], ["N", 0.8234, 0.8913, 0.8831], ["N", 0.8607, 0.8147, 0.6283], ["N", 0.7514, 0.7438, 0.4848], ["Si", 0.6517, 0.5314, 0.6509], ["N", 0.7435, 0.0885, 0.5753], ["N", 0.7169, 0.5924, 0.6083], ["N", 0.4619, 0.1993, 0.792], ["N", 0.1023, 0.2467, 0.7919], ["Si", 0.4034, 0.5693, 0.7891], ["N", 0.0699, 0.5882, 0.688], ["N", 0.4079, 0.4612, 0.488], ["Si", 0.7175, 0.9, 0.6373], ["Si", 0.2658, 0.927, 0.5721], ["Si", 0.4755, 0.9308, 0.5022], ["Si", 0.7858, 0.5942, 0.879], ["Si", 0.3551, 0.7632, 0.5121], ["Si", 0.0922, 0.2925, 0.472], ["N", 0.3001, 0.5177, 0.9451], ["N", 0.5757, 0.8617, 0.6594], ["N", 0.8338, 0.6675, 0.5525], ["N", 0.2377, 0.0982, 0.8557], ["N", 0.6293, 0.247, 0.9117], ["N", 0.9109, 0.6741, 0.8653], ["N", 0.4811, 0.0478, 0.8558], ["Si", 0.9675, 0.1679, 0.8945], ["Si", 0.7472, 0.5368, 0.5603], ["N", 0.4175, 0.0963, 0.9271], ["N", 0.8519, 0.8563, 0.7977], ["N", 0.7448, 0.2303, 0.4893], ["Si", 0.1999, 0.5571, 0.6598], ["N", 0.297, 0.4402, 0.6619], ["Si", 0.8865, 0.293, 0.5821], ["N", 0.9688, 0.0232, 0.6069], ["N", 0.659, 0.7638, 0.7463], ["N", 0.9675, 0.2598, 0.9392], ["Si", 0.0202, 0.1373, 0.7761], ["Si", 0.6103, 0.3216, 0.6745], ["N", 0.4869, 0.3232, 0.708], ["Si", 0.6007, 0.1809, 0.503], ["Si", 0.6313, 0.9875, 0.5667], ["Si", 0.7778, 0.1886, 0.8246], ["N", 0.5331, 0.4408, 0.6415], ["N", 0.1753, 0.5139, 0.5246], ["N", 0.8258, 0.3995, 0.5539], ["Si", 0.6149, 0.669, 0.4989], ["N", 0.8702, 0.234, 0.6272], ["N", 0.2493, 0.0815, 0.5738], ["Si", 0.1642, 0.5675, 0.9312], ["N", 0.2709, 0.6972, 0.5466], ["N", 0.2628, 0.3473, 0.8232], ["N", 0.6713, 0.5737, 0.8431], ["Si", 0.0395, 0.7302, 0.8886], ["N", 0.386, 0.4708, 0.5721], ["N", 0.7243, 0.4214, 0.6754], ["Si", 0.2632, 0.5617, 0.5677], ["N", 0.342, 0.9092, 0.5276], ["N", 0.1147, 0.4967, 0.7639], ["N", 0.0302, 0.0293, 0.8992], ["N", 0.1179, 0.8723, 0.5736], ["Si", 0.801, 0.9975, 0.785], ["N", 0.4954, 0.6826, 0.8016], ["Si", 0.0883, 0.744, 0.6988], ["Si", 0.5479, 0.6687, 0.8502], ["Si", 0.6313, 0.5947, 0.9473], ["Si", 0.3781, 0.1317, 0.8792], ["Si", 0.9272, 0.929, 0.9227], ["Si", 0.8643, 0.2942, 0.5099], ["Si", 0.5087, 0.3348, 0.9204], ["Si", 0.2862, 0.6973, 0.8585], ["N", 0.5704, 0.8141, 0.8643], ["Si", 0.8721, 0.768, 0.5164], ["N", 0.8735, 0.628, 0.7411], ["N", 0.2213, 0.2456, 0.9431], ["N", 0.6197, 0.5402, 0.5299], ["N", 0.6219, 0.1196, 0.9804], ["Si", 0.5267, 0.7977, 0.77], ["N", 0.9273, 0.3852, 0.7252], ["Si", 0.1892, 0.1304, 0.5307]]}, "structure_after_r2scan": {"lattice_angstrom": [[11.361, 0.0, 0.0], [0.0, 11.361, 0.0], [0.0, 0.0, 33.15]], "sites_fractional": [["Ge", 0.0662, 0.028, 0.4454], ["Ge", 0.2267, 0.2658, 0.4094], ["Ge", 0.0814, 0.522, 0.42], ["Ge", 0.2201, 0.7036, 0.4225], ["Ge", 0.5013, 0.0276, 0.4251], ["Ge", 0.716, 0.2167, 0.4361], ["Ge", 0.4843, 0.497, 0.4384], ["Ge", 0.7142, 0.7113, 0.4315], ["Ge", 0.1113, 0.3848, 0.3651], ["Ge", 0.3774, 0.1351, 0.3794], ["Ge", 0.1306, 0.877, 0.3913], ["Ge", 0.3777, 0.6141, 0.3856], ["Ge", 0.6225, 0.3731, 0.3931], ["Ge", 0.8752, 0.1082, 0.3975], ["Ge", 0.6258, 0.8746, 0.3875], ["Ge", 0.8794, 0.6137, 0.3928], ["Ge", 0.9792, 0.2326, 0.3428], ["Ge", 0.2478, 0.9996, 0.3436], ["Ge", 0.9955, 0.7523, 0.347], ["Ge", 0.2597, 0.5071, 0.3372], ["Ge", 0.5083, 0.2599, 0.3423], ["Ge", 0.7538, 0.9986, 0.3452], ["Ge", 0.5006, 0.7503, 0.3444], ["Ge", 0.7495, 0.498, 0.3468], ["Ge", 0.125, 0.125, 0.2999], ["Ge", 0.375, 0.375, 0.2999], ["Ge", 0.125, 0.625, 0.2999], ["Ge", 0.375, 0.875, 0.2999], ["Ge", 0.625, 0.125, 0.2999], ["Ge", 0.875, 0.375, 0.2999], ["Ge", 0.625, 0.625, 0.2999], ["Ge", 0.875, 0.875, 0.2999], ["Ge", 0.0, 0.0, 0.257], ["Ge", 0.25, 0.25, 0.257], ["Ge", 0.0, 0.5, 0.257], ["Ge", 0.25, 0.75, 0.257], ["Ge", 0.5, 0.0, 0.257], ["Ge", 0.75, 0.25, 0.257], ["Ge", 0.5, 0.5, 0.257], ["Ge", 0.75, 0.75, 0.257], ["Ge", 0.125, 0.375, 0.2142], ["Ge", 0.375, 0.125, 0.2142], ["Ge", 0.125, 0.875, 0.2142], ["Ge", 0.375, 0.625, 0.2142], ["Ge", 0.625, 0.375, 0.2142], ["Ge", 0.875, 0.125, 0.2142], ["Ge", 0.625, 0.875, 0.2142], ["Ge", 0.875, 0.625, 0.2142], ["Ge", 0.0, 0.25, 0.1714], ["Ge", 0.25, 0.0, 0.1714], ["Ge", 0.0, 0.75, 0.1714], ["Ge", 0.25, 0.5, 0.1714], ["Ge", 0.5, 0.25, 0.1714], ["Ge", 0.75, 0.0, 0.1714], ["Ge", 0.5, 0.75, 0.1714], ["Ge", 0.75, 0.5, 0.1714], ["Ge", 0.125, 0.125, 0.1285], ["Ge", 0.375, 0.375, 0.1285], ["Ge", 0.125, 0.625, 0.1285], ["Ge", 0.375, 0.875, 0.1285], ["Ge", 0.625, 0.125, 0.1285], ["Ge", 0.875, 0.375, 0.1285], ["Ge", 0.625, 0.625, 0.1285], ["Ge", 0.875, 0.875, 0.1285], ["Ge", 0.9995, 0.0051, 0.0828], ["Ge", 0.2441, 0.2556, 0.0857], ["Ge", 0.003, 0.5, 0.0821], ["Ge", 0.2435, 0.7514, 0.0872], ["Ge", 0.5069, 0.9914, 0.0857], ["Ge", 0.7574, 0.2463, 0.0872], ["Ge", 0.5008, 0.4988, 0.0867], ["Ge", 0.7524, 0.7512, 0.0844], ["Ge", 0.121, 0.3654, 0.0357], ["Ge", 0.3944, 0.1419, 0.0508], ["Ge", 0.1265, 0.8739, 0.0403], ["Ge", 0.3731, 0.6281, 0.0479], ["Ge", 0.6411, 0.3839, 0.0475], ["Ge", 0.8507, 0.1039, 0.0395], ["Ge", 0.6319, 0.8731, 0.0385], ["Ge", 0.8828, 0.6398, 0.0396], ["Ge", 0.9453, 0.2648, 0.9998], ["Ge", 0.3071, 0.9297, 0.0037], ["Ge", 0.0268, 0.7401, 0.9891], ["Ge", 0.2442, 0.5214, 0.003], ["Ge", 0.5463, 0.2349, 0.0073], ["Ge", 0.7211, 0.9813, 0.9808], ["Ge", 0.4717, 0.762, 0.0025], ["Ge", 0.7533, 0.5086, 0.0024], ["N", 0.4117, 0.6225, 0.8794], ["Si", 0.4467, 0.8903, 0.8481], ["Si", 0.1799, 0.3545, 0.7785], ["N", 0.1857, 0.5968, 0.6113], ["N", 0.94, 0.076, 0.6877], ["N", 0.7196, 0.2182, 0.715], ["Si", 0.2579, 0.1452, 0.6251], ["N", 0.9253, 0.1869, 0.548], ["Si", 0.7882, 0.091, 0.7024], ["Si", 0.4433, 0.928, 0.6364], ["Si", 0.4919, 0.4207, 0.5324], ["N", 0.8298, 0.1847, 0.8754], ["N", 0.1246, 0.183, 0.6397], ["Si", 0.1681, 0.2226, 0.8404], ["N", 0.644, 0.6251, 0.6889], ["N", 0.1934, 0.7194, 0.7395], ["N", 0.6777, 0.8457, 0.5876], ["N", 0.3275, 0.8483, 0.6139], ["N", 0.5924, 0.6127, 0.4508], ["N", 0.4877, 0.914, 0.7965], ["Si", 0.4226, 0.5676, 0.9278], ["N", 0.0678, 0.0143, 0.7538], ["N", 0.4222, 0.9318, 0.4557], ["N", 0.2963, 0.8469, 0.861], ["Si", 0.5753, 0.7546, 0.7005], ["N", 0.0711, 0.2517, 0.877], ["Si", 0.5697, 0.0854, 0.9322], ["N", 0.5291, 0.2786, 0.5312], ["Si", 0.7357, 0.3016, 0.8847], ["N", 0.103, 0.806, 0.6523], ["N", 0.501, 0.7636, 0.5109], ["Si", 0.8809, 0.0404, 0.5646], ["N", 0.3716, 0.5444, 0.7383], ["N", 0.4178, 0.2717, 0.8781], ["Si", 0.0472, 0.8876, 0.5286], ["N", 0.0532, 0.837, 0.8562], ["Si", 0.3582, 0.4151, 0.7095], ["N", 0.3696, 0.2488, 0.6152], ["N", 0.2881, 0.6683, 0.6709], ["N", 0.1801, 0.3965, 0.4512], ["Si", 0.3277, 0.6847, 0.7193], ["N", 0.5028, 0.6595, 0.9609], ["N", 0.897, 0.9113, 0.5341], ["N", 0.3713, 0.0589, 0.6524], ["Si", 0.9204, 0.746, 0.7637], ["N", 0.4813, 0.4358, 0.8092], ["N", 0.4431, 0.7753, 0.7263], ["Si", 0.9912, 0.127, 0.6429], ["N", 0.6331, 0.9446, 0.932], ["Si", 0.8996, 0.8109, 0.846], ["Si", 0.1542, 0.6568, 0.5118], ["N", 0.0247, 0.6898, 0.7947], ["Si", 0.6797, 0.8326, 0.8999], ["Si", 0.4076, 0.3179, 0.8292], ["Si", 0.9861, 0.5041, 0.7301], ["Si", 0.6439, 0.4432, 0.8084], ["N", 0.2529, 0.7068, 0.4757], ["N", 0.9516, 0.3327, 0.4776], ["N", 0.8635, 0.403, 0.9832], ["N", 0.5425, 0.4715, 0.9243], ["Si", 0.1514, 0.6278, 0.7796], ["Si", 0.1558, 0.9513, 0.8681], ["N", 0.6907, 0.4653, 0.7592], ["N", 0.119, 0.1767, 0.4373], ["N", 0.0618, 0.446, 0.928], ["Si", 0.7711, 0.7217, 0.5965], ["Si", 0.7302, 0.1396, 0.6249], ["Si", 0.5312, 0.0569, 0.809], ["N", 0.603, 0.2105, 0.6365], ["N", 0.7083, 0.6747, 0.9152], ["N", 0.8716, 0.976, 0.9663], ["N", 0.1667, 0.6455, 0.8915], ["N", 0.9732, 0.8144, 0.7207], ["Si", 0.4741, 0.143, 0.6241], ["Si", 0.7145, 0.607, 0.7371], ["N", 0.5724, 0.1502, 0.451], ["Si", 0.2309, 0.7423, 0.6308], ["Si", 0.4196, 0.2478, 0.7492], ["N", 0.194, 0.26, 0.5115], ["Si", 0.2546, 0.4093, 0.4977], ["N", 0.5778, 0.0171, 0.5202], ["N", 0.8883, 0.1081, 0.8012], ["N", 0.8089, 0.437, 0.9001], ["N", 0.8089, 0.981, 0.7364], ["Si", 0.9622, 0.9655, 0.723], ["Si", 0.1097, 0.2997, 0.9244], ["N", 0.6814, 0.065, 0.8084], ["Si", 0.394, 0.3969, 0.6218], ["N", 0.3222, 0.0868, 0.0035], ["N", 0.0009, 0.7867, 0.9357], ["N", 0.289, 0.3184, 0.7436], ["N", 0.106, 0.0145, 0.5032], ["N", 0.7331, 0.0264, 0.6581], ["Si", 0.9166, 0.4023, 0.9352], ["Si", 0.337, 0.1776, 0.9618], ["N", 0.5152, 0.0127, 0.6002], ["N", 0.4437, 0.2862, 0.9676], ["Si", 0.7745, 0.3591, 0.7217], ["N", 0.2684, 0.6138, 0.8128], ["N", 0.0247, 0.7456, 0.5066], ["Si", 0.0018, 0.8671, 0.6186], ["N", 0.7036, 0.3157, 0.8319], ["N", 0.1345, 0.625, 0.979], ["N", 0.8197, 0.8806, 0.8843], ["N", 0.8537, 0.8052, 0.6301], ["N", 0.7462, 0.7356, 0.4865], ["Si", 0.6481, 0.5216, 0.6516], ["N", 0.7375, 0.077, 0.5772], ["N", 0.713, 0.5819, 0.6093], ["N", 0.4581, 0.1895, 0.7936], ["N", 0.0969, 0.2359, 0.794], ["Si", 0.3993, 0.5578, 0.7904], ["N", 0.0658, 0.5764, 0.6896], ["N", 0.4023, 0.4526, 0.4888], ["Si", 0.7113, 0.8901, 0.6385], ["Si", 0.2596, 0.9184, 0.5732], ["Si", 0.4704, 0.9219, 0.5034], ["Si", 0.7824, 0.5831, 0.8796], ["Si", 0.3496, 0.7553, 0.5136], ["Si", 0.0859, 0.2855, 0.4726], ["N", 0.298, 0.5087, 0.9474], ["N", 0.5692, 0.8523, 0.661], ["N", 0.8293, 0.6588, 0.5538], ["N", 0.2357, 0.0884, 0.857], ["N", 0.6264, 0.2355, 0.9135], ["N", 0.9084, 0.6633, 0.8666], ["N", 0.48, 0.0365, 0.8574], ["Si", 0.9656, 0.157, 0.8962], ["Si", 0.7431, 0.5276, 0.5609], ["N", 0.4115, 0.0844, 0.9284], ["N", 0.8494, 0.8445, 0.799], ["N", 0.7384, 0.2225, 0.4915], ["Si", 0.194, 0.5463, 0.6606], ["N", 0.2919, 0.4312, 0.6629], ["Si", 0.8808, 0.284, 0.5842], ["N", 0.9633, 0.0131, 0.6079], ["N", 0.654, 0.751, 0.7478], ["N", 0.9637, 0.2499, 0.9411], ["Si", 0.0165, 0.1259, 0.7777], ["Si", 0.5977, 0.3175, 0.6734], ["N", 0.4809, 0.3132, 0.7089], ["Si", 0.5944, 0.1725, 0.5045], ["Si", 0.6254, 0.9774, 0.568], ["Si", 0.7751, 0.1767, 0.8262], ["N", 0.527, 0.4324, 0.6422], ["N", 0.1703, 0.5062, 0.5257], ["N", 0.8211, 0.3903, 0.5556], ["Si", 0.6098, 0.6611, 0.5003], ["N", 0.8643, 0.2227, 0.629], ["N", 0.2415, 0.0733, 0.5749], ["Si", 0.162, 0.5576, 0.933], ["N", 0.2658, 0.6894, 0.5482], ["N", 0.2595, 0.3369, 0.8244], ["N", 0.6674, 0.5623, 0.8443], ["Si", 0.0372, 0.7191, 0.8897], ["N", 0.3801, 0.4623, 0.573], ["N", 0.717, 0.4096, 0.6767], ["Si", 0.2575, 0.5529, 0.5685], ["N", 0.3366, 0.9015, 0.5289], ["N", 0.1088, 0.4845, 0.7653], ["N", 0.0279, 0.0172, 0.8995], ["N", 0.1113, 0.8644, 0.5747], ["Si", 0.7975, 0.986, 0.7864], ["N", 0.4894, 0.673, 0.8032], ["Si", 0.085, 0.7327, 0.6996], ["Si", 0.544, 0.6573, 0.8513], ["Si", 0.6305, 0.5836, 0.9475], ["Si", 0.3757, 0.1202, 0.88], ["Si", 0.9243, 0.9188, 0.9232], ["Si", 0.8587, 0.2853, 0.512], ["Si", 0.5052, 0.3239, 0.9209], ["Si", 0.283, 0.6863, 0.8597], ["N", 0.5661, 0.8026, 0.8662], ["Si", 0.8674, 0.7595, 0.5176], ["N", 0.8688, 0.6163, 0.7424], ["N", 0.2121, 0.2367, 0.9494], ["N", 0.6148, 0.5314, 0.5308], ["N", 0.6151, 0.109, 0.9821], ["Si", 0.5221, 0.7865, 0.7712], ["N", 0.9191, 0.375, 0.7285], ["Si", 0.185, 0.1224, 0.5312]]}, "definitions": "The barrier for holes is the channel's valence edge less the insulator's, and that for electrons is the insulator's conduction edge less the channel's. By our own rule, the glass's valence edge passes over one filled level for every 20 anions, which in oxides usually puts it 0.2 to 0.7 eV under the highest, and with nitrogen can put it further. Its conduction edge passes over up to as many empty levels that are spread over fewer than ten atoms.", "notes_on_the_results": {"why_null": "Most of this design's stacks have no gap, so charge can cross their interfaces and pin the line-up. The mean barriers are left null, as are those of each stack with no gap."}, "run_times": ["r²SCAN and HSE06 on the channel's crystal in our DFT code (8 atoms): 44 s on 16 vCPUs (Intel Xeon).", "melt, quench and vibrations of the glass with PET-MAD, 6 runs (133 atoms): 1,193 to 2,616 s each on 4 vCPUs (AMD EPYC, Intel Xeon).", "r²SCAN relaxation of the glass in our DFT code, 4 runs (133 atoms): 79 to 290 s each on 16 vCPUs (AMD EPYC, Intel Xeon).", "levels of the glass in our DFT code, once with HSE06 and twice with dielectric-dependent PBE0, 4 runs (133 atoms): 159 to 554 s each on 16 vCPUs (AMD EPYC).", "r²SCAN relaxation of the glass in our DFT code, with no result, 2 runs: 426 to 489 s each on 16 vCPUs (AMD EPYC, Intel Xeon).", "melt and quench of the insulator on the channel with PET-MAD, 10 runs (269 atoms): 846 to 1,929 s each on 16 vCPUs (AMD EPYC, Intel Xeon).", "r²SCAN relaxation of the stack in our DFT code, 10 runs (269 atoms): 257 to 773 s each on 16 vCPUs (AMD EPYC, Intel Xeon)."]}